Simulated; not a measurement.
{"formula": "Na2In2(HPO4)4·H2O", "space_group": "P-1", "property": "spin–orbit splittings at the band edges", "method": {"name": "r²SCAN with spin–orbit coupling", "program": "dft", "known_error": "In our tests on 11 semiconductors with no atom heavier than tellurium, r²SCAN's split-off energies were typically 5% under the measured ones (in Carrier and Wei, arXiv:cond-mat/0403409), while its gaps are usually too narrow, and its spin splittings have had only one test against measurement (Sakano et al., arXiv:1205.3005)."}, "notes": ["The bands, and so the gap, were made self-consistent with spin–orbit coupling, with no atom moved.", "The crystal has an inversion, which with time reversal keeps every level twofold, so no band's spins are split.", "Coordinates of k are in the reciprocal axes of the conventional cell.", "The remaining notes are on the crystal's structure and ground state.", "The gap in r²SCAN is typically 20 to 30% too narrow, by our tests."], "structure": {"cell": {"a": 9.367, "b": 9.247, "c": 9.4, "alpha": 61.36, "beta": 89.85, "gamma": 80.61}, "sites": [["Na", "2i", 0.1894, 0.4834, 0.2979], ["Na", "2i", 0.2592, 0.9194, 0.1803], ["In", "2i", 0.1294, 0.2644, 0.7836], ["In", "2i", 0.3685, 0.7509, 0.7051], ["H", "2i", 0.0461, 0.1096, 0.2935], ["H", "2i", 0.1267, 0.117, 0.5125], ["H", "2i", 0.2175, 0.5501, -0.0116], ["H", "2i", 0.3854, 0.6149, 0.4009], ["H", "2i", 0.4942, 0.0482, 0.2009], ["H", "2i", 0.4531, 0.5964, 0.2569], ["P", "2i", 0.0828, 0.6929, 0.5432], ["P", "2i", 0.0947, 0.8517, 0.909], ["P", "2i", 0.3631, 0.3426, 0.9939], ["P", "2i", 0.3845, 0.1608, 0.5828], ["O", "2i", 0.0456, 0.0646, 0.2171], ["O", "2i", 0.0446, 0.6898, 0.3884], ["O", "2i", 0.0396, 0.1762, 0.435], ["O", "2i", 0.0521, 0.7364, 0.0766], ["O", "2i", 0.0799, 0.5289, 0.6977], ["O", "2i", 0.1605, 0.992, 0.9086], ["O", "2i", 0.1946, 0.7427, 0.8544], ["O", "2i", 0.2266, 0.7543, 0.5285], ["O", "2i", 0.2563, 0.431, 0.0718], ["O", "2i", 0.2719, 0.2898, 0.6007], ["O", "2i", 0.2892, 0.2212, 0.9669], ["O", "2i", 0.3114, 0.0226, 0.5852], ["O", "2i", 0.364, 0.6382, 0.2909], ["O", "2i", 0.4094, 0.4788, 0.8375], ["O", "2i", 0.4508, 0.259, 0.4246], ["O", "2i", 0.4932, 0.2359, 0.1196], ["O", "2i", 0.4929, 0.9245, 0.2718]], "relaxed_in": "r²SCAN", "starting_structure": "a measured one from the Crystallography Open Database"}, "values": {"r²SCAN_gap_without_the_coupling_eV": 4.82, "r²SCAN_gap_with_the_coupling_eV": 4.82, "valence_top_at": "near k = (0.35, 0.35, 0.54)", "conduction_bottom_at": "Γ", "valence_spin_splitting_meV": 0, "valence_spin_splitting_coefficient_α_eV_Å": 0, "conduction_spin_splitting_meV": 0, "conduction_spin_splitting_coefficient_α_eV_Å": 0}, "ground_state": {"method": "r²SCAN", "program": "dft", "energy_above_hull_meV_per_atom": 0, "magnetic_order": "none"}, "notes_on_the_results": {"notes": ["Without the coupling, neither edge is a threefold level that lies clear of the other bands, so no split-off energy is given."]}, "run_times": {"this_property": ["r²SCAN+SOC single point with band energies (62 atoms, 18 k-points, with a search for the band edges over many further k-points): 51 s on 16 vCPUs (AMD EPYC)."]}}